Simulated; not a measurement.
{"material": "amorphous SiO₂/largely crystalline HfO₂ with an oxide layer of 75% Tb and 25% Pr", "family": "dipole layers between amorphous silica and largely crystalline hafnia", "design": {"dopant": "Pr", "codopant": "Tb", "share": 75}, "added_cations_1e14_per_cm2": {"Pr": 1.81, "Tb": 5.44}, "method": "Learned potentials made this structure. NEP89 quenched the two films, and PET-MAD relaxed them, and then, with every mass set to 25 u, melted the middle of the stack at 5000 K, held it at 3200 K for 4.5 ps, cooled it to 1400 K in 9 ps and then to 100 K, and relaxed it. r²SCAN in our DFT code at 500 eV (PAW, Γ point, dipole correction) then relaxed it for up to 12 steps, towards 0.12 eV/Å. Atoms tagged 0 stayed where the potentials put them, and those tagged 2 moved as one body. The undoped stacks' and crystalline oxides' values were calculated beforehand in our DFT code, with the same PAW files. A threshold shift is the vacuum step of a blank, which is the same stack with a layer of HfO₂, less this stack's. The learned potential is poor for open 4f shells, so it melted La in place of Pr, and only the DFT relaxation tells the two apart. There Pr is trivalent, with its 4f electrons held in the core, so their levels are left out of the gap. The learned potential is poor for open 4f shells, so it melted Y in place of Tb, and only the DFT relaxation tells the two apart. There Tb is trivalent, with its 4f electrons held in the core, so their levels are left out of the gap.", "check_against_measurements": "This method missed its check: for six elements, differences between mean shifts were 0.32 V off, where 0.25 was allowed and predicting no change gives 0.44. That supports a large change's direction, and not its size. The other quantities are unchecked. No measured shift was compared for Pr. No measured shift was compared for Tb.", "limits": "There is no silicon channel, gate metal or fixed charge, and the layer was put at the interface by hand. The potentials have no explicit long-range electrostatics. PET-MAD's energies favour large dipoles more than r²SCAN's do, so it probably exaggerates differences between layers. The slab's free faces can set its gap. The melt's height is fixed by an assumed volume for each oxide, which the added thickness mostly repeats.", "note": "This is one small glass. Its step scatters from glass to glass by 0.6 to 1.2 V, depending on the layer, so only the mean of many is a prediction. A state's shares are as our DFT code divides it among the atoms, and another division would give other shares.", "caution": "Some of these results are doubtful; see the notes after them.", "zero_of_the_shifts": "The blank only adds HfO₂ to HfO₂, which should shift nothing, yet its vacuum step lies 0.26 ± 0.05 V from that of the stack with no layer, for an unknown cause. So the zero of these shifts is unsure by about that much, and those from the blank were mostly more negative than the measured ones.", "threshold_shift_of_all_cells_V": {"mean": -0.464, "standard_error": 0.074, "cells": 128, "mean_from_the_stack_with_no_layer": -0.199}, "r2SCAN": {"vacuum_step_hafnia_less_silica_eV": 0.75, "slab_gap_eV": 2.983, "highest_filled_state_shares": {"O": 0.94, "Si": 0.0, "Hf": 0.02, "Tb": 0.03, "Pr": 0.0}, "lowest_empty_state_shares": {"O": 0.68, "Si": 0.21, "Hf": 0.0, "Tb": 0.04, "Pr": 0.06}, "threshold_shift_V": -2.243, "largest_force_left_eV_per_angstrom": 0.115, "dopants": {"Pr": {"effective_coordination_number": 4.47, "oxygen_bond_angstrom": 2.356, "share_of_its_oxygens_on_Si": 0.73, "share_of_its_oxygens_on_Hf": 0.27}, "Tb": {"effective_coordination_number": 5.63, "oxygen_bond_angstrom": 2.297, "share_of_its_oxygens_on_Si": 0.5, "share_of_its_oxygens_on_Hf": 0.5}}, "Si_O_Si_bridges": 41, "oxygens_on_one_Si": 14, "O_O_bonds": 0}, "HSE06_on_that_structure": {"vacuum_step_hafnia_less_silica_eV": 0.737, "slab_gap_eV": 3.927}, "structure_from_the_learned_potentials": {"cell_angstrom": [10.5, 10.5, 29.0], "elements": "O Si Si O O Si Si O O Si O O Si O O O O O Si O O O O O O O O O Si O O Si O O O Si Si O O O Si O O O Si O O Si O O Si Si Si O Si O O O O Si O O Si Si Si O Si Si O O O O Hf Hf O Hf Hf O O O Hf Hf O O O O O O O O O O Hf O O O Hf Hf Hf O O O O O O Hf O Hf O O O O O O O O O Hf Hf Hf O O O Hf O O O Hf O O Hf Hf Hf O O Hf O O Hf O O Hf O Hf O Tb Tb O Tb O Tb O O Tb Pr Tb O O O O O O O Pr", "tags": "10001011111010010011000010101010111011110000100001011100011010100010011012111211221212221212222112122111222112121122222121111112121121222211112211111111111111111111", "positions_angstrom": [[0.019, 0.286, 9.687], [2.773, 7.508, 5.925], [5.548, 6.995, 6.729], [3.584, 1.217, 7.67], [2.151, 1.901, 9.722], [3.217, 6.475, 8.436], [10.124, 4.71, 10.392], [4.679, 1.696, 18.103], [3.827, 10.354, 9.985], [4.41, 10.098, 11.506], [7.48, 2.552, 9.261], [2.497, 7.604, 7.525], [2.148, 1.112, 13.219], [8.548, 8.969, 5.767], [0.393, 4.509, 6.504], [7.408, 4.56, 15.26], [6.854, 7.806, 7.241], [10.115, 5.268, 8.867], [3.571, 1.285, 9.26], [4.493, 8.503, 11.856], [9.142, 8.653, 8.338], [6.147, 5.694, 5.968], [2.276, 0.732, 5.538], [8.913, 0.657, 7.304], [0.752, 5.725, 11.015], [10.33, 0.14, 5.16], [1.001, 1.365, 12.012], [8.212, 4.478, 7.211], [0.73, 1.59, 10.431], [4.796, 1.503, 5.388], [8.745, 4.836, 11.188], [2.027, 4.667, 6.458], [2.916, 6.758, 9.964], [7.571, 8.61, 11.252], [4.76, 2.283, 9.717], [0.05, 9.358, 8.758], [5.944, 3.308, 9.309], [3.391, 0.281, 12.537], [5.916, 0.19, 11.551], [4.822, 4.864, 14.971], [6.69, 4.342, 6.668], [7.545, 0.778, 5.044], [4.416, 7.71, 5.773], [2.776, 3.269, 6.048], [7.437, 10.188, 11.103], [5.593, 3.934, 7.811], [2.401, 5.958, 5.49], [9.656, 5.201, 7.319], [9.346, 6.672, 6.708], [8.428, 0.694, 11.912], [8.824, 0.057, 5.772], [1.497, 7.153, 10.702], [6.278, 5.689, 14.868], [0.73, 8.226, 9.737], [1.202, 10.078, 5.865], [2.55, 5.073, 7.946], [4.798, 6.534, 8.09], [6.423, 7.044, 15.753], [6.039, 4.259, 10.611], [6.364, 1.635, 5.801], [6.281, 3.085, 13.299], [6.475, 1.238, 7.383], [7.161, 3.009, 14.745], [3.366, 1.736, 6.155], [7.773, 1.135, 8.367], [0.888, 9.844, 7.456], [3.396, 7.614, 12.823], [8.456, 7.984, 7.033], [6.737, 3.186, 5.556], [1.914, 7.84, 12.103], [7.588, 0.028, 9.496], [1.851, 8.677, 5.272], [9.849, 0.337, 18.289], [4.625, 2.141, 23.53], [6.322, 7.245, 20.211], [8.034, 3.253, 19.778], [1.081, 8.378, 19.915], [2.874, 0.993, 23.954], [0.918, 5.366, 18.491], [9.842, 7.387, 16.572], [2.872, 10.058, 22.427], [6.377, 10.057, 22.425], [1.219, 0.24, 14.227], [4.624, 3.394, 21.948], [4.76, 7.042, 18.191], [6.377, 8.684, 23.895], [9.875, 8.683, 23.906], [8.136, 8.646, 21.944], [8.322, 1.678, 18.53], [2.872, 6.245, 23.956], [9.834, 7.25, 19.721], [4.625, 0.669, 22.139], [9.872, 4.803, 22.431], [8.124, 5.922, 22.136], [6.376, 0.992, 23.953], [2.789, 9.674, 20.346], [8.033, 8.419, 19.863], [4.624, 7.392, 23.527], [2.965, 5.758, 18.169], [1.116, 8.646, 21.944], [8.127, 3.396, 21.946], [2.717, 7.221, 19.706], [6.473, 9.841, 20.251], [8.138, 9.638, 18.269], [1.124, 0.673, 22.138], [2.871, 4.805, 22.434], [4.623, 5.919, 22.14], [4.567, 3.143, 19.732], [0.714, 1.748, 18.635], [6.376, 3.434, 23.901], [2.533, 7.148, 16.803], [8.127, 0.672, 22.135], [8.406, 9.078, 14.424], [9.889, 4.021, 20.235], [1.123, 3.394, 21.951], [2.87, 8.685, 23.895], [6.374, 6.244, 23.954], [8.127, 2.139, 23.529], [6.374, 4.806, 22.43], [9.619, 6.097, 18.054], [4.626, 8.644, 21.944], [4.89, 4.505, 18.108], [2.893, 2.112, 20.072], [6.357, 0.463, 18.471], [8.093, 4.68, 18.284], [9.849, 9.829, 20.258], [4.657, 9.659, 18.492], [8.126, 7.392, 23.526], [2.558, 3.676, 17.762], [9.87, 3.431, 23.905], [1.346, 3.464, 19.583], [4.51, 8.296, 19.881], [1.121, 7.392, 23.528], [3.005, 4.662, 20.226], [9.871, 6.24, 23.956], [9.875, 10.054, 22.429], [9.874, 0.988, 23.956], [1.122, 5.92, 22.14], [6.352, 5.843, 18.696], [9.774, 10.308, 16.327], [6.367, 9.778, 16.571], [8.021, 8.623, 16.266], [2.874, 3.434, 23.906], [1.124, 2.139, 23.533], [2.885, 2.504, 13.714], [9.445, 0.369, 14.092], [4.395, 4.115, 12.921], [6.462, 5.966, 13.274], [1.303, 8.884, 15.99], [8.548, 2.415, 14.099], [7.897, 2.903, 11.838], [3.39, 8.117, 14.328], [10.38, 3.029, 10.377], [2.768, 0.49, 18.541], [6.416, 6.719, 11.283], [4.502, 8.517, 16.356], [2.966, 10.151, 16.462], [3.883, 6.114, 12.442], [6.387, 4.562, 20.294], [6.327, 2.21, 15.834], [6.299, 2.047, 19.936], [1.005, 9.437, 18.229], [7.772, 7.209, 18.127], [4.097, 2.832, 16.197]]}, "structure_after_r2SCAN": {"cell_angstrom": [10.5, 10.5, 29.0], "elements": "O Si Si O O Si Si O O Si O O Si O O O O O Si O O O O O O O O O Si O O Si O O O Si Si O O O Si O O O Si O O Si O O Si Si Si O Si O O O O Si O O Si Si Si O Si Si O O O O Hf Hf O Hf Hf O O O Hf Hf O O O O O O O O O O Hf O O O Hf Hf Hf O O O O O O Hf O Hf O O O O O O O O O Hf Hf Hf O O O Hf O O O Hf O O Hf Hf Hf O O Hf O O Hf O O Hf O Hf O Tb Tb O Tb O Tb O O Tb Pr Tb O O O O O O O Pr", "tags": "10001011111010010011000010101010111011110000100001011100011010100010011012111211221212221212222112122111222112121122222121111112121121222211112211111111111111111111", "positions_angstrom": [[0.042, 0.285, 9.668], [2.773, 7.508, 5.925], [5.548, 6.995, 6.729], [3.584, 1.217, 7.67], [2.202, 1.856, 9.726], [3.217, 6.475, 8.436], [10.136, 4.688, 10.382], [4.919, 1.384, 17.896], [3.933, 10.292, 9.878], [4.498, 10.03, 11.404], [7.499, 2.552, 9.237], [2.497, 7.604, 7.525], [2.262, 1.047, 13.139], [8.548, 8.969, 5.767], [0.393, 4.509, 6.504], [7.581, 4.4, 15.168], [6.854, 7.806, 7.241], [10.115, 5.268, 8.867], [3.619, 1.251, 9.254], [4.562, 8.426, 11.704], [9.142, 8.653, 8.338], [6.147, 5.694, 5.968], [2.276, 0.732, 5.538], [8.913, 0.657, 7.304], [0.752, 5.706, 11.01], [10.33, 0.14, 5.16], [1.05, 1.356, 11.994], [8.212, 4.478, 7.211], [0.768, 1.574, 10.42], [4.796, 1.503, 5.388], [8.748, 4.791, 11.144], [2.027, 4.667, 6.458], [2.899, 6.741, 9.95], [7.626, 8.532, 11.137], [4.799, 2.252, 9.715], [0.05, 9.358, 8.758], [5.963, 3.294, 9.305], [3.447, 0.211, 12.382], [5.989, 0.126, 11.52], [4.975, 4.699, 14.881], [6.69, 4.342, 6.668], [7.545, 0.778, 5.044], [4.416, 7.71, 5.773], [2.776, 3.269, 6.048], [7.496, 10.108, 11.055], [5.593, 3.934, 7.811], [2.401, 5.958, 5.49], [9.656, 5.201, 7.319], [9.346, 6.672, 6.708], [8.52, 0.61, 11.812], [8.824, 0.057, 5.772], [1.484, 7.132, 10.69], [6.44, 5.483, 14.719], [0.728, 8.219, 9.732], [1.202, 10.078, 5.865], [2.55, 5.073, 7.946], [4.798, 6.534, 8.09], [6.626, 6.896, 15.454], [6.032, 4.252, 10.588], [6.364, 1.635, 5.801], [6.375, 2.837, 13.327], [6.475, 1.238, 7.383], [7.363, 2.824, 14.72], [3.366, 1.736, 6.155], [7.773, 1.135, 8.367], [0.888, 9.844, 7.456], [3.49, 7.537, 12.696], [8.456, 7.984, 7.033], [6.737, 3.186, 5.556], [1.97, 7.79, 12.075], [7.576, 0.002, 9.449], [1.851, 8.677, 5.272], [10.115, 0.016, 18.094], [4.893, 1.789, 23.256], [6.586, 6.902, 19.933], [8.307, 2.946, 19.522], [1.346, 8.047, 19.644], [3.142, 0.641, 23.68], [1.162, 5.071, 18.195], [10.096, 7.135, 16.293], [3.14, 9.707, 22.153], [6.645, 9.705, 22.151], [1.395, 0.117, 14.119], [4.893, 3.042, 21.674], [5.018, 6.722, 17.92], [6.645, 8.332, 23.621], [10.143, 8.331, 23.632], [8.404, 8.294, 21.67], [8.595, 1.359, 18.304], [3.141, 5.893, 23.682], [10.091, 6.944, 19.406], [4.893, 0.318, 21.865], [10.14, 4.452, 22.157], [8.392, 5.57, 21.862], [6.644, 0.64, 23.679], [3.054, 9.325, 20.078], [8.278, 8.077, 19.594], [4.892, 7.04, 23.253], [3.213, 5.464, 17.885], [1.385, 8.294, 21.67], [8.395, 3.044, 21.672], [2.969, 6.896, 19.424], [6.737, 9.505, 19.984], [8.402, 9.323, 18.031], [1.392, 0.321, 21.864], [3.139, 4.453, 22.16], [4.891, 5.567, 21.866], [4.835, 2.828, 19.491], [0.959, 1.443, 18.404], [6.644, 3.082, 23.627], [2.771, 6.91, 16.572], [8.395, 0.321, 21.861], [8.633, 8.875, 14.163], [10.157, 3.715, 19.976], [1.392, 3.043, 21.677], [3.138, 8.333, 23.621], [6.642, 5.892, 23.68], [8.395, 1.788, 23.255], [6.642, 4.454, 22.156], [9.872, 5.808, 17.744], [4.894, 8.292, 21.67], [5.136, 4.18, 17.84], [3.142, 1.827, 19.829], [6.638, 0.185, 18.231], [8.37, 4.373, 18.033], [10.13, 9.501, 19.994], [4.925, 9.341, 18.236], [8.394, 7.04, 23.252], [2.775, 3.368, 17.472], [10.138, 3.08, 23.631], [1.596, 3.168, 19.32], [4.77, 7.967, 19.616], [1.389, 7.041, 23.254], [3.266, 4.355, 19.933], [10.139, 5.888, 23.682], [10.143, 9.702, 22.155], [10.142, 0.637, 23.682], [1.39, 5.568, 21.866], [6.611, 5.51, 18.421], [9.976, 10.03, 16.107], [6.657, 9.575, 16.316], [8.301, 8.391, 16.023], [3.142, 3.082, 23.632], [1.392, 1.787, 23.259], [3.038, 2.407, 13.622], [9.638, 0.211, 13.973], [4.562, 4.024, 12.832], [6.569, 5.586, 13.101], [1.578, 8.649, 15.731], [8.737, 2.313, 13.989], [7.998, 2.822, 11.864], [3.512, 8.034, 14.187], [10.429, 3.014, 10.345], [3.012, 0.198, 18.326], [6.417, 6.649, 11.237], [4.776, 8.312, 16.174], [3.246, 9.995, 16.205], [4.03, 6.066, 12.302], [6.649, 4.232, 20.016], [6.654, 1.995, 15.853], [6.574, 1.73, 19.689], [1.272, 9.136, 17.962], [8.005, 6.896, 17.814], [4.33, 2.528, 16.013]]}, "notes_on_the_results": {"known_limit": "Where our DFT code holds a lanthanide's 4f shell in the core, it uses pslibrary's PAW files with an added f projector. That projector was set by agreement with VASP, so a repeat in VASP isn't wholly independent. "}, "run_times": ["melt and quench of 2 cells with the learned potential PET-MAD, 64 runs (164 atoms): 2,642 to 5,636 s each on 4 vCPUs (AMD EPYC, Intel Xeon).", "r²SCAN relaxation in our DFT code, 128 runs (164 atoms): 145 to 1,518 s each on 16 vCPUs (AMD EPYC, Intel Xeon).", "HSE06 single point in our DFT code, 4 runs (164 atoms): 459 to 726 s each on 16 vCPUs (AMD EPYC)."]}